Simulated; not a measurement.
{"formula": "AlAs", "space_group": "F-43m", "property": "a dopant's or impurity's charge states, levels and formation energy", "of": {"defect": "V on Al's site"}, "series": ["Guests on Al's site in AlAs (F-43m)", "V on Al's site in different crystals"], "results": {"r²SCAN": {"method": {"name": "r²SCAN supercell at one k-point, searched from several starting structures in PBEsol, corrected for its size, and set against HSE06's band edges, with the energies of the states that are stable or nearly so from a larger supercell of 128 atoms", "program": "VASP 6.6.1 for the supercells and the alignment of the band edges, and our DFT code for the host's permittivities, gap in HSE06 and competing phases, with our own scripts for the search, the relaxations and the size correction", "known_error": "As it's run here, against 45 measured levels of 3d metals on a site (19 in Si or Ge), this method was 0.21 eV off on average, or 17% of the gap (101% at worst), and mostly too high, where guessing mid-gap is 24% off. Any that it didn't find in the gap (8) count as at its edge. That missed our pass mark, since it often mistook the change from one guest to another. As it's run here, 30 levels of 3d metals were 0.19 eV from measured ones on average, or 22% of their mean depth, and mostly too high. Any that it didn't find in the gap (1) count as at its edge. The tests of the method as it's run here weren't blind: the calculation, and our rules for which values count, were refined after results on those cases had been seen, though nothing was fitted to them. With earlier builds and no larger supercell, a blind test passed our mark on 28 levels of Ti to Cu, nearly all in tetrahedral semiconductors, whose depths were 0.18 eV from measured ones on average (21% of the mean depth), though both in gaps of over 3.5 eV were 0.8 eV too high. Formation energies were checked only for 8 interstitial 3d metals in Si, and were 0.43 eV (16%) from measured ones on average, and mostly too low.", "formation_energies": "They are VASP's, all lowered by 0.03 eV, which is our DFT code's difference from it on single points at a charge of 0, each with its own elements. That is because VASP's PAW files here are lighter."}, "values": {"host_band_gap_in_HSE06_eV": 2.09, "stable_charges": [1, 0, -1], "transition_levels": [{"charges": "+1/0", "above_valence_band_eV": 0.14, "below_conduction_band_eV": 1.95}, {"charges": "0/-1", "above_valence_band_eV": 1.84, "below_conduction_band_eV": 0.25}], "formation_energy_with_fermi_level_at_valence_band_top_eV": {"+2": 1.33, "+1": 1.1, "0": 1.24, "-1": 3.08, "-2": 5.92}, "formation_energy_with_fermi_level_in_mid_gap_eV": 1.24, "growth_for_these_energies": {"favours_the_defect": "most", "chemical_potentials_from_elements_at_0_K_eV": {"V": -1.33, "Al": -1.25}, "in_equilibrium_with": ["solid VAs from the Materials Project"]}, "unpaired_electrons": {"+1": 1, "0": 2, "-1": 3}}, "bader_charges": {"method": "Bader's partition of r²SCAN's density in our DFT code, on VASP's structures and spins, in units of e. They are usually much smaller than formal charges.", "by_the_cell's_charge": {"+1": {"guest": 1.29, "atom_that_it_replaces": 2.11, "nearest_neighbours": [{"element": "As", "count": 4, "mean_charge": -1.75, "in_the_perfect_crystal": -2.11}]}, "0": {"guest": 1.25, "atom_that_it_replaces": 2.11, "nearest_neighbours": [{"element": "As", "count": 4, "mean_charge": -1.89, "in_the_perfect_crystal": -2.11}]}, "−1": {"guest": 1.11, "atom_that_it_replaces": 2.11, "nearest_neighbours": [{"element": "As", "count": 4, "mean_charge": -2.0, "in_the_perfect_crystal": -2.11}]}}}, "second_code": {"method": "Our DFT code repeated the stable states in r²SCAN as single points on VASP's structures and spins, with its own PAW files and its own energies of the elements. It then searched each for a lower electronic state, with the spin free and the atoms held. The structures, the band edges, any change in a larger supercell and any hydrogen-like estimate are taken from the first calculation, so those aren't checked.", "levels_above_valence_band": {"(+1/0)": {"VASP_eV": 0.14, "dft_eV": 0.14, "difference_as_percent_of_the_gap": 0.0}, "(0/−1)": {"VASP_eV": 1.84, "dft_eV": 1.84, "difference_as_percent_of_the_gap": 0.0}}, "formation_energy_from_the_elements_in_mid_gap": {"VASP_eV": 1.19, "dft_eV": 1.16, "difference_as_percent": -2.3}, "search_by_charge": {"+1": "It found no state more than 0.05 eV lower.", "0": "It found no state more than 0.05 eV lower.", "−1": "It found no state more than 0.05 eV lower."}}}, "HSE06": {"method": {"name": "HSE06 supercell at one k-point, with the atoms relaxed from where r²SCAN left them after a search in PBEsol, and corrected for its size, with r²SCAN's changes of energy in a larger supercell of 128 atoms", "program": "Our DFT code, after the semilocal runs in VASP 6.6.1, with our own scripts for the search, the relaxations and the size correction", "known_error": "As it's run here, against 45 measured levels of 3d metals on a site (19 in Si or Ge), this method was 0.18 eV off on average, or 16% of the gap (101% at worst), where guessing mid-gap is 24% off. Any that it didn't find in the gap (7) count as at its edge. That missed our pass mark, since it often mistook the change from one guest to another. As it's run here, 30 levels of 3d metals were 0.18 eV from measured ones on average, or 21% of their mean depth. Any that it didn't find in the gap (5) count as at its edge. The tests of the method as it's run here weren't blind: the calculation, and our rules for which values count, were refined after results on those cases had been seen, though nothing was fitted to them."}, "values": {"host_band_gap_eV": 2.09, "stable_charges": [0, -1], "transition_levels": [{"charges": "0/-1", "above_valence_band_eV": 1.66, "below_conduction_band_eV": 0.43}], "capture_of_a_carrier": {"charge_before": -1, "captures": "hole", "zero_phonon_line_eV": 1.66, "relaxation_energy_eV": 0.21, "mean_phonon_energy_meV": 36, "huang_rhys_factor": 5.9, "classical_barrier_to_nonradiative_capture_eV": 2.49, "emission_peak_if_radiative_eV": 1.45, "emission_width_at_300_K_eV": 0.26}}}, "DD-RSH-CAM": {"method": {"name": "DD-RSH-CAM supercell at one k-point, with the atoms relaxed from where r²SCAN left them after a search in PBEsol, and corrected for its size, with r²SCAN's changes of energy in a larger supercell of 128 atoms", "program": "Our DFT code, after the semilocal runs in VASP 6.6.1, with our own scripts for the search, the relaxations and the size correction", "known_error": "As it's run here, against 42 measured levels of 3d metals on a site (19 in Si or Ge), this method was 0.23 eV off on average, or 19% of the gap (89% at worst), where guessing mid-gap is 24% off. Any that it didn't find in the gap (7) count as at its edge. That missed our pass mark, since it often mistook the change from one guest to another. It gave no value for 3 more. As it's run here, 27 levels of 3d metals were 0.44 eV from measured ones on average, or 51% of their mean depth. We count that as a miss. Any that it didn't find in the gap (7) count as at its edge. It gave no value for 3 more, which may be the harder ones. The tests of the method as it's run here weren't blind: the calculation, and our rules for which values count, were refined after results on those cases had been seen, though nothing was fitted to them."}, "values": {"host_band_gap_eV": 2.23, "stable_charges": [0, -1], "transition_levels": [{"charges": "0/-1", "above_valence_band_eV": 1.55, "below_conduction_band_eV": 0.68}], "capture_of_a_carrier": {"charge_before": -1, "captures": "hole", "zero_phonon_line_eV": 1.55, "relaxation_energy_eV": 0.24, "mean_phonon_energy_meV": 34, "huang_rhys_factor": 7.2, "classical_barrier_to_nonradiative_capture_eV": 1.77, "emission_peak_if_radiative_eV": 1.31, "emission_width_at_300_K_eV": 0.28}}}}, "formation_energy_from_the_elements_in_mid_gap": {"about": "The guest comes from its element at 0 K, and any atom that it replaces returns to its own, so no compound limits their chemical potentials. The Fermi level is in the middle of HSE06's gap, and each method has its own lowest charge there. The elements have r²SCAN's structures and magnetic orders in each method, but for weak moments and moves worth under 0.05 eV, and any change that r²SCAN found in a larger supercell is added in each. Unless it's noted otherwise, the r²SCAN and rev-vdW-DF2 values are VASP's, shifted by our DFT code's difference from it on single points in r²SCAN. The HSE06 value comes from the same code and supercells as its levels, with no dispersion forces. The rev-vdW-DF2 value comes from single points in VASP on r²SCAN's structures and spins, at each charge within 0.5 eV of the lowest in r²SCAN. HSE06's and rev-vdW-DF2's formation energies haven't been checked against measurements. HSE06's value rests on elemental V, and a hybrid is poorly suited to a metal with partly filled d bands.", "r²SCAN": {"program": "VASP, shifted towards our DFT code", "charge": 0, "energy_eV": 1.16}, "HSE06": {"program": "our DFT code", "charge": 0, "energy_eV": 0.64, "by_charge_with_fermi_level_at_valence_band_top_eV": {"0": 0.64, "−1": 2.29}}, "rev-vdW-DF2": {"program": "VASP, shifted towards our DFT code", "charge": 0, "energy_eV": 1.74}, "agreement": {"on_the_sign": "they agree", "spread_eV": 1.1, "spread_as_percent_of_the_mean_size": 93}}, "explaining_quantities": {"about": "These are for the first supercell, and the charges that came out stable, except those whose energy is only an estimate. Each functional relaxes from the last one's structure, and stops once it's predicted to gain under 8 meV more (16 in r²SCAN, after its first step), so distances may be a few hundredths of an Å off its own minimum, or still the last one's. One k-point can split bonds that should be equal, by as much as 6% for a soft centre in a narrow gap, and so a splitting of that size doesn't show a real distortion. A guest's move off its site may be false too. Orbitals are Kohn–Sham ones at the supercell's one k-point, which misses the band edges, and count from that functional's own valence-band top with no correction for the cell's charge, so they aren't transition levels. The nearest atoms needn't all be bonded.", "host_band_edges_on_r²SCAN's_structure_with_the_mean_potentials_aligned": {"r²SCAN": {"valence_band_top_eV": 0.0, "conduction_band_bottom_eV": 1.81}, "HSE06": {"valence_band_top_eV": -0.24, "conduction_band_bottom_eV": 1.85}}, "host_static_permittivity_in_r²SCAN_principal_values": [10.2, 10.2, 10.2], "r²SCAN": {"moments_and_shares": "within VASP's atomic spheres", "nearest_atoms_of_the_replaced_atom_Å": {"As": [2.46, 2.46, 2.46, 2.46]}, "by_charge": {"+1": {"nearest_atoms_Å": {"As": [2.44, 2.44, 2.44, 2.44]}, "guest_off_its_site_Å": 0.06, "largest_move_of_a_host_atom_Å": 0.07, "the_cell's_moment_μB": 1, "moment_on_the_guest_μB": 1.29, "highest_filled_orbital": {"eV": -0.19, "percent_on_the_guest": 4}, "lowest_empty_orbital": {"eV": 0.21, "percent_on_the_guest": 82}}, "0": {"nearest_atoms_Å": {"As": [2.47, 2.48, 2.49, 2.49]}, "guest_off_its_site_Å": 0.06, "largest_move_of_a_host_atom_Å": 0.05, "the_cell's_moment_μB": 2, "moment_on_the_guest_μB": 1.97, "highest_filled_orbital": {"eV": 0.0, "percent_on_the_guest": 74}, "lowest_empty_orbital": {"eV": 1.58, "percent_on_the_guest": 78}}, "-1": {"nearest_atoms_Å": {"As": [2.5, 2.5, 2.51, 2.51]}, "guest_off_its_site_Å": 0.08, "largest_move_of_a_host_atom_Å": 0.12, "the_cell's_moment_μB": 3, "moment_on_the_guest_μB": 2.42, "highest_filled_orbital": {"eV": 1.39, "percent_on_the_guest": 80}, "lowest_empty_orbital": {"eV": 2.21, "percent_on_the_guest": 72}}}}, "HSE06": {"moments_and_shares": "Hirshfeld's and Voronoi's, in our DFT code", "nearest_atoms_of_the_replaced_atom_Å": {"As": [2.46, 2.46, 2.46, 2.46]}, "by_charge": {"0": {"nearest_atoms_Å": {"As": [2.47, 2.47, 2.48, 2.49]}, "guest_off_its_site_Å": 0.06, "largest_move_of_a_host_atom_Å": 0.04, "the_cell's_moment_μB": 2, "moment_on_the_guest_μB": 2.04, "highest_filled_orbital": {"eV": -0.19, "percent_on_the_guest": 2}, "lowest_empty_orbital": {"eV": 2.05, "percent_on_the_guest": 49}}, "-1": {"nearest_atoms_Å": {"As": [2.51, 2.51, 2.51, 2.51]}, "guest_off_its_site_Å": 0.09, "largest_move_of_a_host_atom_Å": 0.14, "the_cell's_moment_μB": 3, "moment_on_the_guest_μB": 2.62, "highest_filled_orbital": {"eV": 0.91, "percent_on_the_guest": 53}, "lowest_empty_orbital": {"eV": 2.66, "percent_on_the_guest": 13}}}}, "DD-RSH-CAM": {"moments_and_shares": "Hirshfeld's and Voronoi's, in our DFT code", "nearest_atoms_of_the_replaced_atom_Å": {"As": [2.46, 2.46, 2.46, 2.46]}, "by_charge": {"0": {"nearest_atoms_Å": {"As": [2.48, 2.48, 2.5, 2.5]}, "guest_off_its_site_Å": 0.06, "largest_move_of_a_host_atom_Å": 0.06, "the_cell's_moment_μB": 2, "moment_on_the_guest_μB": 2.08, "highest_filled_orbital": {"eV": -0.19, "percent_on_the_guest": 2}, "lowest_empty_orbital": {"eV": 2.32, "percent_on_the_guest": 44}}, "-1": {"nearest_atoms_Å": {"As": [2.54, 2.54, 2.54, 2.54]}, "guest_off_its_site_Å": 0.11, "largest_move_of_a_host_atom_Å": 0.18, "the_cell's_moment_μB": 3, "moment_on_the_guest_μB": 2.71, "highest_filled_orbital": {"eV": 0.44, "percent_on_the_guest": 38}, "lowest_empty_orbital": {"eV": 2.82, "percent_on_the_guest": 2}}}}}, "structure": {"host": {"relaxed_in": "r²SCAN", "relaxed_by": "our DFT code", "cell": {"a": 5.679}, "sites": [["Al", "4a", 0, 0, 0], ["As", "4c", 0.25, 0.25, 0.25]], "starting_structure": "a measured one from the Crystallography Open Database"}, "defect_in_r²SCAN": {"supercell_vectors_Å": [[-8.518, 0.0, 8.518], [0.0, 8.518, 8.518], [-8.518, 8.518, 0.0]], "the_16_nearest_atoms_from_the_guest_by_charge_Å": {"+1": [["As", 1.43, -1.38, -1.41], ["As", -1.44, -1.38, 1.4], ["As", 1.37, 1.49, 1.36], ["As", -1.38, 1.48, -1.37], ["Al", 2.83, 0.05, 2.83], ["Al", -0.02, -2.8, -2.87], ["Al", 0.02, -2.81, 2.86], ["Al", 2.88, -2.81, 0.03], ["Al", -2.84, 0.05, -2.84], ["Al", -2.88, -2.81, -0.04], ["Al", -2.85, 0.09, 2.85], ["Al", 2.85, 0.09, -2.85], ["Al", 2.85, 2.91, -0.05], ["Al", -2.86, 2.9, 0.03], ["Al", -0.03, 2.91, 2.85], ["Al", 0.02, 2.9, -2.86]], "0": [["As", 1.44, -1.39, -1.45], ["As", -1.45, -1.39, 1.44], ["As", 1.41, 1.48, 1.41], ["As", -1.42, 1.48, -1.42], ["Al", 2.85, -2.8, 0.0], ["Al", 0.0, -2.8, 2.85], ["Al", -0.01, -2.8, -2.86], ["Al", -2.86, -2.8, -0.01], ["Al", 2.84, 0.06, 2.84], ["Al", -2.85, 0.06, -2.84], ["Al", -2.86, 0.07, 2.84], ["Al", 2.85, 0.07, -2.86], ["Al", -0.01, 2.9, 2.83], ["Al", 2.83, 2.9, -0.01], ["Al", -2.84, 2.89, 0.0], ["Al", 0.0, 2.89, -2.84]], "-1": [["As", 1.5, 1.34, 1.49], ["As", -1.47, 1.38, -1.48], ["As", -1.39, -1.5, 1.45], ["As", 1.45, -1.5, -1.39], ["Al", -2.82, 2.76, 0.0], ["Al", 0.0, 2.76, -2.83], ["Al", 0.05, 2.75, 2.86], ["Al", 2.86, 2.75, 0.05], ["Al", -2.8, -0.1, 2.85], ["Al", 2.85, -0.1, -2.81], ["Al", -2.83, -0.07, -2.84], ["Al", -2.81, -2.9, 0.05], ["Al", 0.05, -2.9, -2.81], ["Al", 2.87, -0.07, 2.87], ["Al", 2.86, -2.91, 0.0], ["Al", 0.01, -2.91, 2.86]]}}}, "notes": {"on all the methods": ["Charges from +2 to −4 were calculated, in a supercell of 54 atoms whose images lie 12.0 Å apart. There, at one mean-value k-point, away from Γ, VASP relaxed 52 defect structures with PBEsol, and then, with r²SCAN, the best at each charge that the defect held. A relaxation stops, often at its first step in the second functional, once it is predicted to gain under 4 meV more in the first or 8 meV in the second (16 after its first step), and that gain is counted. One that runs out of steps may have up to 50 meV left. The size correction (after Kumagai and Oba) uses a static permittivity of 10.3. Of the structures in PBEsol, 16 began from random distortions, at charges of +2, +1, 0 and −1. Where PBEsol left other forms near the best there, the lowest few were relaxed in r²SCAN too. That stage found no clearly lower state that is counted.", "Only the nearest neighbours are listed, so longer bonds may be left out.", "Every value leaves out spin–orbit coupling, which in r²SCAN narrows the host's gap by 0.09 eV (5%).", "The host was relaxed with its symmetry kept. On a coarser k-mesh that both codes took, VASP's gap with the supercell's PAW files differs from our DFT code's in HSE06 by +0.011 eV (+0.5%), and in DD-RSH-CAM by +0.055 eV (+2.5%). The conduction-band bottom is set by our DFT code's gap, so depths below it from VASP's cells would change by as much against VASP's own.", "DD-RSH-CAM's share of exact exchange comes from the electronic permittivity in r²SCAN, and wasn't made self-consistent. Fitted to the screening in the random-phase approximation on r²SCAN's bands, its inverse range is 1.19 Å⁻¹.", "The search can still miss a lower structure. In 91 settled defects of a random sample, twelve further random starting structures at each charge that they held lowered the least energy at some Fermi level by over 0.1 eV in 11, in r²SCAN's first supercell. The median of those falls was 0.4 eV (17% of the gap), and the largest 1.9 eV. Counting unstable charges too, 27 of 424 states fell by over 0.1 eV. This record's values include no such further random structures.", "To scale any error here, 0.1 eV is 4.8% of this crystal's gap in HSE06. The tests and other runs of ours that the methods' notes cite mostly used earlier builds of the programs."], "on r²SCAN": ["Aligned by the mean electrostatic potential, HSE06's valence-band top lies 0.24 eV below r²SCAN's, and its conduction-band bottom 0.05 eV above r²SCAN's, whose gap is 1.81 eV with the supercell's settings. Unless it is said below, a deep level stays put while those edges move, so its depth changes by that edge's shift.", "With r²SCAN, VASP also relaxed the states that are stable or nearly so in a larger supercell, of 128 atoms whose images lie 16.1 Å apart, and corrected them likewise. That changed their energies by −0.04 eV at +2, 0.00 eV at +1, +0.02 eV at 0 and +0.03 eV at −1. The results include those changes, while the structures and the relaxation that follows a capture are the first cell's. Any other charge takes the change of the nearest one that was repeated. Counting from the valence-band top, the first cell alone gave (+1/0) at 0.12 eV; (0/−1) at 1.83 eV.", "At a charge of +1, with one unpaired electron and 81% of the atoms' spin on one V, it has 4 As at 2.44 Å, where Al had 4 As at 2.46 Å. At a charge of 0, with two unpaired electrons and 89% of the atoms' spin on one V, it has 4 As at 2.48 Å, where Al had 4 As at 2.46 Å. At a charge of −1, with three unpaired electrons and 91% of the atoms' spin on one V, it has 4 As at 2.51 Å, where Al had 4 As at 2.46 Å.", "Of that relaxation, 0.04 eV is the correction for the cell's size, mostly for the ions' polarisation beyond it. The motion and its forces are only those within the cell. By the forces that set off that motion, the phonons' mean energy is 33 meV, and so the Huang–Rhys factor is 5.2. That makes the band 0.18 eV wide at half its height in the cold, and 0.24 eV at 300 K. The two states' parabolas cross 4.0 eV up, which is the classical barrier to capture without light. Any error in HSE06's gap passes into these energies. Stiff modes rule the phonons' mean energy, so the Huang–Rhys factor is a lower bound. This isn't the light of a transition within V's own d or f shells, which wasn't calculated. In our tests of an earlier version of this method in GaN, emission peaks were 0.15 to 0.9 eV too low, or 4 to 26% of its gap.", "Where V has a partly filled d or f shell, its levels are less sure, since r²SCAN misplaces such a shell.", "With the Fermi level at the valence-band top, the formation energy is 9.13 eV at a charge of −3. By these runs that charge is never stable, and in a larger cell the defect may not keep it.", "No formation energy is given at a charge of −4, where the spin that lay lowest in PBEsol had some of its charge in a band, so that the one that was kept may be an excited state.", "At a charge of +2, where it isn't stable, the last carriers may be the band's own, which only so small a cell holds near the defect. The level (+1/0) lies inside r²SCAN's own valence band, and would leave the gap if it moved with that edge to HSE06's.", "The chemical potentials rest on energies at 0 K in r²SCAN, by our DFT code, of the elements, the host and any competing phases, each relaxed within its symmetry and searched for lower magnetic states in small cells. Those phases were picked from lists of known and predicted crystals by earlier calculations and learned potentials' estimates, so one may have been missed. Unmeasured cells that seem to be only the host with a little of the guest weren't counted.", "The formation energy depends only on the difference between the two chemical potentials, and other pairs may give the same."], "on HSE06": ["Our DFT code then relaxed the perfect cell and eight of the defect's structures in HSE06, on the same lattice. The perfect cell's atoms hardly moved. The valence-band top is the perfect cell's highest level, moved by HSE06's step from its k-point to the true top, and the gap of 2.1 eV is HSE06's by our DFT code.", "At each structure's end our DFT code searched for a lower electronic state, with the net spin free. The atoms were held in that search, so it can miss a state that is lower only once they have moved. For the states that count it found none more than 0.03 eV lower.", "With r²SCAN, VASP also relaxed the states that are stable or nearly so in a larger supercell, of 128 atoms whose images lie 16.1 Å apart, and corrected them likewise. That changed their energies by −0.04 eV at +2, 0.00 eV at +1, +0.02 eV at 0 and +0.03 eV at −1. HSE06 wasn't run in that cell, and its energies at those charges are given the same changes. Any other charge takes the change of the nearest one that was repeated.", "As the Fermi level rises through the gap, the defect's charge goes from 0 to −1. (0/−1) lies 1.66 eV above the valence-band top and 0.43 eV below the conduction-band bottom. No positive state was found to be stable in the gap (though the crossing (+1/0) lies only 0.21 eV inside the valence band).", "At a charge of 0, with two unpaired electrons and 94% of the atoms' spin on one V, it has 4 As at 2.48 Å, where Al had 4 As at 2.46 Å. At a charge of −1, with three unpaired electrons and 87% of the atoms' spin on one V, it has 4 As at 2.51 Å, where Al had 4 As at 2.46 Å.", "In HSE06 some of the charge is in a band at a charge of −3 and −4, so those are left out.", "The defect's own relaxation in HSE06 gained 0.01 eV at +2, 0.01 eV at +1, 0.00 eV at 0, 0.01 eV at −1 and 0.01 eV at −2.", "At a charge of −1 the defect can capture a hole from the valence-band top, which frees 1.66 eV. The atoms then move, by 2.1 amu^½ Å in mass-weighted distance, and give 0.21 eV to phonons, so the emission peaks at 1.45 eV. Of that relaxation, 0.04 eV is the correction for the cell's size, mostly for the ions' polarisation beyond it. The motion and its forces are only those within the cell. By the forces that set off that motion, the phonons' mean energy is 36 meV, and so the Huang–Rhys factor is 5.9. That makes the band 0.20 eV wide at half its height in the cold, and 0.26 eV at 300 K. The two states' parabolas cross 2.5 eV up, which is the classical barrier to capture without light. Any error in HSE06's gap passes into these energies. Stiff modes rule the phonons' mean energy, so the Huang–Rhys factor is a lower bound. This isn't the light of a transition within V's own d or f shells, which wasn't calculated. This hybrid's light, as it's calculated here, wasn't checked against measurement.", "Where V has a partly filled d or f shell, its levels are less sure, since its starting structures and spins come from semilocal functionals, and a hybrid too can misplace such a shell."], "on DD-RSH-CAM": ["Our DFT code then relaxed the perfect cell and eight of the defect's structures in DD-RSH-CAM, on the same lattice. The perfect cell's atoms hardly moved. The valence-band top is the perfect cell's highest level, moved by DD-RSH-CAM's step from its k-point to the true top, and the gap of 2.2 eV is DD-RSH-CAM's by our DFT code. DD-RSH-CAM's share of exact exchange falls from 100% at short range to 12% at long range, which is the inverse of the crystal's electronic permittivity, and is half way between at 0.4 Å.", "At each structure's end our DFT code searched for a lower electronic state, with the net spin free. The atoms were held in that search, so it can miss a state that is lower only once they have moved. At a charge of +2 it found a state 0.46 eV lower, with a net moment of 2.0 μB, which isn't counted, since a carrier is in a band or a wide orbital there, which gains too much by exchange with itself in so small a cell. At a charge of +1 it found a state 0.28 eV lower, with a net moment of 3.0 μB, which isn't counted, since a carrier is in a band or a wide orbital there, which gains too much by exchange with itself in so small a cell.", "With r²SCAN, VASP also relaxed the states that are stable or nearly so in a larger supercell, of 128 atoms whose images lie 16.1 Å apart, and corrected them likewise. That changed their energies by −0.04 eV at +2, 0.00 eV at +1, +0.02 eV at 0 and +0.03 eV at −1. DD-RSH-CAM wasn't run in that cell, and its energies at those charges are given the same changes. Any other charge takes the change of the nearest one that was repeated.", "As the Fermi level rises through the gap, the defect's charge goes from 0 to −1. (0/−1) lies 1.55 eV above the valence-band top and 0.68 eV below the conduction-band bottom. No positive state was found to be stable in the gap (though the crossing (+1/0) lies only 0.48 eV inside the valence band).", "That puts (+1/0) 1.95 eV and (0/−1) 0.25 eV below HSE06's conduction-band bottom.", "At a charge of 0, with two unpaired electrons and 94% of the atoms' spin on one V, it has 4 As at 2.49 Å, where Al had 4 As at 2.46 Å. At a charge of −1, with three unpaired electrons and 90% of the atoms' spin on one V, it has 4 As at 2.54 Å, where Al had 4 As at 2.46 Å.", "In DD-RSH-CAM some of the charge is in a band at a charge of −2, −3 and −4, so those are left out.", "The defect's own relaxation in DD-RSH-CAM gained 0.01 eV at +2, 0.04 eV at +1, 0.01 eV at 0 and 0.03 eV at −1.", "At a charge of −1 the defect can capture a hole from the valence-band top, which frees 1.55 eV. The atoms then move, by 2.3 amu^½ Å in mass-weighted distance, and give 0.24 eV to phonons, so the emission peaks at 1.31 eV. Of that relaxation, 0.04 eV is the correction for the cell's size, mostly for the ions' polarisation beyond it. The motion and its forces are only those within the cell. By the forces that set off that motion, the phonons' mean energy is 34 meV, and so the Huang–Rhys factor is 7.2. That makes the band 0.21 eV wide at half its height in the cold, and 0.28 eV at 300 K. The two states' parabolas cross 1.8 eV up, which is the classical barrier to capture without light. Any error in DD-RSH-CAM's gap passes into these energies. Stiff modes rule the phonons' mean energy, so the Huang–Rhys factor is a lower bound. This isn't the light of a transition within V's own d or f shells, which wasn't calculated. This hybrid's light, as it's calculated here, wasn't checked against measurement.", "Where V has a partly filled d or f shell, its levels are less sure, since its starting structures and spins come from semilocal functionals, and a hybrid too can misplace such a shell."]}, "run_times": ["HSE06 single point, with a search for lower states, in our DFT code, 2 runs (54 atoms): 12 to 18 s each on one H200.", "HSE06 relaxation, with a search for lower states, in our DFT code, 8 runs (54 atoms): 13 to 38 s each on one H200.", "HSE06 band edges of the host in our DFT code (2 atoms): 5 s on 16 vCPUs (AMD EPYC).", "HSE06 relaxation, with a search for lower states, in our DFT code (54 atoms): 28 s on one H100.", "DD-RSH-CAM single point, with a search for lower states, in our DFT code, 2 runs (54 atoms): 23 to 29 s each on one H200.", "DD-RSH-CAM relaxation, with a search for lower states, in our DFT code, 9 runs (54 atoms): 17 to 62 s each on one H200.", "DD-RSH-CAM band edges of the host in our DFT code (2 atoms): 7 s on 16 vCPUs (AMD EPYC).", "HSE06 relaxation, with a search for lower states, in our DFT code (54 atoms): 573 s on 8 vCPUs (Intel Xeon).", "DD-RSH-CAM relaxation, with a search for lower states, in our DFT code (54 atoms): 615 s on 8 vCPUs (AMD EPYC).", "HSE06 single point of a reference in our DFT code, 2 runs (1 atoms): 7 to 14 s each on 8 vCPUs (AMD EPYC).", "r²SCAN single point, with a search for lower states, in our DFT code, 4 runs (54 atoms): 31 to 60 s each on 8 vCPUs (AMD EPYC).", "r²SCAN single point of a reference in our DFT code, 2 runs (1 atoms): 2 to 3 s each on 8 vCPUs (AMD EPYC)."]}